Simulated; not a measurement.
{"formula": "Tl2PtBrCl3", "space_group": "Amm2", "property": "band gap", "method": {"name": "HSE06, without phonons or spin–orbit coupling, but for the values that name the coupling", "program": "dft", "known_error": "We have no test on such crystals, and in our tests on nine compounds of Pd, Pt or Ir without moments, none an oxide, fluoride or chloride, HSE06 missed the measured gap by 0.3 eV on average, either way."}, "notes": ["HSE06's band edges were sought on its k-mesh, at points where the ground state's bands lie at or near their edges, and where its own levels pointed to a narrower gap. So a place that symmetry doesn't fix is usually taken from those bands, and is only rough.", "The change that spin–orbit coupling makes to the gap is from HSE06 made self-consistent with it.", "In our tests on five halides of Tl or Pb, HSE06's gap with the coupling was 0.4 to 1.0 eV narrower than the measured one.", "Coordinates of k are in the reciprocal axes of the conventional cell."], "structure": {"cell": {"a": 4.213, "b": 10.264, "c": 9.819}, "sites": [["Tl", "4d", 0, 0.2422, 0], ["Pt", "2b", 0.5, 0, 0.251], ["Br", "2b", 0.5, 0, 0.4992], ["Cl", "2b", 0.5, 0, 0.0144], ["Cl", "4e", 0.5, 0.2249, 0.2503]], "relaxed_in": "r²SCAN+rVV10", "starting_structure": "a calculated one, made by putting other elements into a structure from the Materials Project or the Crystallography Open Database and relaxing it with the learned potential PET-OMat"}, "values": {"band_gap_eV": 2.24, "gap_type": "indirect", "valence_top_at": "Γ", "conduction_bottom_at": "zone-boundary point k = (0, 1, 0)", "least_direct_gap_eV": 3.05, "least_direct_gap_at": "near k = (0.11, 1, 0.02)", "band_gap_with_spin_orbit_eV": 2.25, "least_direct_gap_with_spin_orbit_eV": 2.87}, "ground_state": {"method": "r²SCAN+rVV10", "program": "dft", "energy_above_hull_meV_per_atom": 44, "band_gap_eV": 1.36, "band_gap_with_spin_orbit_eV": 1.32, "magnetic_order": "none"}, "run_times": {"this_property": ["HSE06 single point with band energies, 3 runs (7 atoms): from 13 s (16 k-points, bands at 1 k-point) to 34 s (105 k-points, bands at 2 k-points) on 16 vCPUs (Intel Xeon), summing to 69 s.", "HSE06+SOC single point with band energies (7 atoms, 16 k-points, bands at 1 k-point): 56 s on 16 vCPUs (Intel Xeon).", "Together these used 33 vCPU-minutes."]}}